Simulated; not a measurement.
{"formula": "Ba2Pd6BiSb", "space_group": "C2/m", "property": "Bader charges", "method": {"name": "r²SCAN+rVV10, with Bader's analysis of the density", "program": "our DFT code", "known_error": "In our tests on over 100 crystals, our DFT code's and VASP's mean charges of an element differed by 0.01 e in the median, and by about 0.3 e at most, in perchlorates, where our DFT code's match a calculation with all the electrons."}, "notes": ["Sites are numbered by element in the order of the structure's list, and are given only where an element's atoms differ by 0.05 e or more.", "A Bader charge is not an oxidation state: in a salt it's usually smaller, and in an alloy it also counts how the atoms share the space.", "Our own script averages the atoms' charges, and gives any maximum of the density on a bond between two like atoms of a non-metal or metalloid to those atoms.", "Electrons between the atoms, as in an electride, count as an atom's unless the density has a maximum there.", "The values leave out spin–orbit coupling."], "structure": {"cell": {"a": 12.771, "b": 5.706, "c": 8.873, "beta": 131.93}, "sites": [["Ba", "4i", 0.2481, 0, 0.7865], ["Pd", "4i", 0.2516, 0, 0.4003], ["Pd", "8j", 0.0206, 0.2512, 0.2752], ["Bi", "2a", 0, 0, 0], ["Sb", "2d", 0, 0.5, 0.5]], "relaxed_in": "r²SCAN+rVV10", "starting_structure": "a calculated one from the Alexandria database"}, "values": {"mean_charges_e": {"Ba": 1.35, "Pd": -0.46, "Bi": -0.04, "Sb": 0.12}, "charges_of_unlike_sites_e": {"Pd1": -0.39, "Pd2": -0.5}, "mean_basin_volumes_Å3": {"Ba": 27.2, "Pd": 22.3, "Bi": 28.1, "Sb": 24.4}}, "ground_state": {"method": "r²SCAN+rVV10", "program": "our DFT code", "energy_above_hull_meV_per_atom": 55, "magnetic_order": "none"}, "run_times": {"this_property": ["Our DFT code, r²SCAN+rVV10 single point with Bader charges (10 atoms, 384 k-points): 24 s on 16 vCPUs (AMD EPYC)."]}}